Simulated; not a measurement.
{"formula": "PaICl6", "space_group": "P-1", "property": "refractive index and optical absorption", "method": {"name": "r²SCAN+rVV10 by independent particles, moved to HSE06's gap, without excitons, local fields, phonons or spin–orbit coupling", "program": "dft", "known_error": "In our tests on 54 crystals with direct gaps over 1.2 eV, it missed the refractive index measured below the gap by 3% on average, while Abbe numbers were about a quarter too high, and absorption near the edge was often only half the measured."}, "notes": ["The onsets share the error of HSE06's gap. In our three tests on gaps that end in an empty f level, HSE06 without spin–orbit coupling lay 0 to 1.1 eV above the measured optical gap.", "The remaining notes are on the crystal's structure and ground state.", "Few compounds of Pa have been made, so a missing competing phase is likelier than usual.", "Where empty 5f levels set the gap, that in r²SCAN+rVV10 can be far narrower than a hybrid functional's, and we haven't tested it against measurement.", "With spin–orbit coupling a gap in r²SCAN+rVV10 is usually too narrow, so it needn't be nearer the real one than the gap without."], "caution": "Some of these results are doubtful; see the notes after them.", "values": {"refractive_index_at_long_wavelengths": 1.94, "electronic_permittivity": 3.76, "refractive_index_at_589_nm": 2.02, "refractive_index_at_589_nm_by_polarisation": {"at 40° from c": 1.84, "at 39° from b": 1.9, "at 51° from a": 2.29}, "birefringence_at_long_wavelengths": 0.384, "birefringence_at_589_nm": 0.449, "abbe_number": 14, "onset_of_direct_absorption_at_1_per_μm_eV": 3.04, "onset_above_band_gap_eV": 0.22, "onset_of_direct_absorption_at_10_per_μm_eV": 3.29, "direct_absorption_at_589_nm_per_μm": 0, "efficiency_of_an_ideal_solar_cell_0.5_μm_thick_by_direct_absorption_percent": 4.1}, "structure": {"cell": {"a": 6.445, "b": 7.121, "c": 7.023, "alpha": 62.14, "beta": 63.75, "gamma": 78.93}, "sites": [["Pa", "1a", 0, 0, 0], ["I", "1e", 0.5, 0.5, 0], ["Cl", "2i", 0.2134, 0.3447, 0.6963], ["Cl", "2i", 0.2181, 0.9393, 0.2427], ["Cl", "2i", 0.3088, 0.7998, 0.7493]], "relaxed_in": "r²SCAN+rVV10", "starting_structure": "a calculated one from the Alexandria database"}, "ground_state": {"method": "r²SCAN+rVV10", "program": "dft", "energy_above_hull_meV_per_atom": 32, "magnetic_order": "none"}, "notes_on_the_results": {"notes": ["Every transition is moved up by 1.04 eV, which makes the least direct gap 2.86 eV, as in HSE06. The band gap in HSE06 is 2.82 eV, and without phonons nothing is absorbed between the two.", "The transition across r²SCAN+rVV10's least direct gap, at Γ, is forbidden or nearly so: its Kane energy 2|p|²/m is under 0.01 eV. No transition at that point up to 3.0 eV higher has a mean Kane energy of 1 eV.", "Some polarisation reaches 1 per μm at 2.99 eV, and at 3.26 eV all of them do, a spread of 0.26 eV. The first polarisation lies at 45° from a and the last at 57° from a, 84° apart.", "Up to 10 eV, the mean ε₂, smoothed by 0.1 eV, has peaks of 0.93 at 3.3 eV, 4.0 at 5.6 eV and 3.3 at 7.7 eV.", "Sunlight (AM1.5G) offers 2.9 mA/cm² above the band gap of 2.82 eV, of which a film 500 nm thick on a mirror, with no reflection at its front, absorbs 1.8. With only the radiative loss of a perfect absorber with that gap, a film's efficiency would be 4.1%.", "Local fields would lower the index and the absorption most for light polarised perpendicular to its chains. If p, d or f levels of Pa and I form a band edge, spin–orbit coupling mixes them, which can brighten a weak or forbidden transition, though not one that parity forbids, and can shrink the spread between polarisations. r²SCAN+rVV10 misplaces the f levels of Pa, so the transitions from or to them are unreliable.", "Spin–orbit coupling, which is left out, narrows the least direct gap by 0.17 eV, and may move the onsets by as much. The Abbe number would be lower, with the edge so near to blue light."]}, "run_times": {"this_property": ["HSE06 single point with band energies (8 atoms, 48 k-points, bands at 6 k-points): 2.7 min on 16 vCPUs (Intel Xeon).", "r²SCAN+rVV10 single point with independent-particle optics (8 atoms, 72 k-points, 93 bands, k·p interpolation between the k-points): 28 s on 4 vCPUs (AMD EPYC).", "r²SCAN+rVV10 single point with independent-particle optics (8 atoms, 72 k-points, 1 k-point for the optics, 29 empty bands): 32 s on 4 vCPUs (AMD EPYC).", "Together these used 47 vCPU-minutes."]}}